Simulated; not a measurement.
{"formula": "Sc2Zr4Sn3N3", "space_group": "C2/c", "property": "electric field gradients and quadrupole couplings", "method": {"name": "r²SCAN", "program": "dft", "known_error": "In our tests on 74 crystals, 83 quadrupole couplings of various elements lay typically 10% from the measured ones, and within 25% four times in five, though small ones can be far off."}, "notes": ["The gradients are for atoms at rest. Vzz is the tensor's principal value of largest size. A coupling is the size of eQVzz/h, for the isotope's tabulated quadrupole moment Q (Stone, IAEA, INDC(NDS)-0833, 2021). A site's number counts its element's sites in the structure's order.", "Spin–orbit coupling is left out, which can move the gradients at and beside Sn. In our tests it moved some heavy elements' by next to nothing, and Bi's in Bi₂Se₃ by over half."], "caution": "Some of these results are doubtful; see the notes after them.", "values": {"sites": {"Sc": {"Vzz_1e21_V_per_m2": 1.0, "asymmetry": 0.05, "Vzz_axis": "at 58° to its shortest bond (to N)", "isotope": "45Sc", "quadrupole_coupling_size_MHz": 5.35, "highest_NQR_line_MHz": 1.15}, "Zr1": {"Vzz_1e21_V_per_m2": 2.64, "asymmetry": 0.15, "isotope": "91Zr", "quadrupole_coupling_size_MHz": 11.2, "highest_NQR_line_MHz": 3.35}, "Zr2": {"Vzz_1e21_V_per_m2": 2.66, "asymmetry": 0.2, "isotope": "91Zr", "quadrupole_coupling_size_MHz": 11.3, "highest_NQR_line_MHz": 3.37}, "Sn1": {"Vzz_1e21_V_per_m2": -29.1, "asymmetry": 0.07}, "Sn2": {"Vzz_1e21_V_per_m2": -29.1, "asymmetry": 0.08}, "N1": {"Vzz_1e21_V_per_m2": 0.18, "asymmetry": 0.9, "isotope": "14N", "quadrupole_coupling_size_MHz": 0.087, "highest_NQR_line_MHz": 0.085}, "N2": {"Vzz_1e21_V_per_m2": -0.16, "asymmetry": 0.26, "isotope": "14N", "quadrupole_coupling_size_MHz": 0.081, "highest_NQR_line_MHz": 0.066}}}, "structure": {"cell": {"a": 9.933, "b": 5.741, "c": 14.834, "beta": 102.82}, "sites": [["Sc", "8f", 0.0545, 0.082, 0.9159], ["Zr", "8f", 0.1111, 0.4153, 0.0842], ["Zr", "8f", 0.2228, 0.4171, 0.4158], ["Sn", "4e", 0, 0.5874, 0.25], ["Sn", "8f", 0.1653, 0.082, 0.2502], ["N", "4c", 0.25, 0.25, 0], ["N", "8f", 0.0823, 0.2469, 0.5]], "relaxed_in": "r²SCAN", "starting_structure": "a calculated one from the Open Quantum Materials Database"}, "ground_state": {"method": "r²SCAN", "program": "dft", "energy_above_hull_meV_per_atom": 82, "magnetic_order": "none"}, "notes_on_the_results": {"notes": ["Among the atoms of Sc, Vzz lies along 2 different directions.", "At Zr1, Zr2, Sn1, Sn2, N1 and N2, a coarser mesh of k-points may change the gradient by up to a quarter, or by 0.04 × 10²¹ V/m² where it is small.", "Where the asymmetry is near 1, Vzz's sign and axis say little."]}, "run_times": {"this_property": ["r²SCAN single point with electric field gradients, 2 runs (24 atoms): 37 s (243 k-points) and 53 s (484 k-points) on 16 vCPUs (Intel Xeon)."]}}